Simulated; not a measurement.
{"formula": "W2Mn3Fe", "space_group": "P6_3/mmc", "property": "altermagnetism and spin splitting", "method": {"name": "r²SCAN", "program": "dft", "known_error": "Its classing of a given order agreed with a second analysis for all 137 antiferromagnets in our tests, so it is as sure as the calculated order and structure."}, "notes": ["The values leave out spin–orbit coupling.", "The remaining notes are on the crystal's structure and ground state.", "r²SCAN puts the magnetic metals Cr, Fe and Co too low in energy beside many of their compounds, so one that has been made can seem unstable, most of all where that element is among its competing phases.", "A non-collinear magnetic order, of which none was calculated, may be lower.", "r²SCAN can give a metal moments that are too large, or that the real one lacks, and can choose the wrong order."], "caution": "The crystal's structure or ground state is in some doubt; see the notes after the results.", "values": {"is_altermagnet": false, "largest_spin_moment_within_a_sphere_μB": 2.68, "best_other_order_less_best_altermagnet_meV_per_magnetic_atom": -19}, "structure": {"cell": {"a": 4.795, "c": 7.83}, "sites": [["W", "4f", "1/3", "2/3", 0.0647], ["Mn", "6h", 0.8301, 0.6602, 0.25], ["Fe", "2a", 0, 0, 0]], "relaxed_in": "r²SCAN", "starting_structure": "a calculated one from the Open Quantum Materials Database"}, "ground_state": {"method": "r²SCAN", "program": "dft", "energy_above_hull_meV_per_atom": 118, "magnetic_order": "antiferromagnetic", "kind_of_order_is_decided_in_this_method": false}, "notes_on_the_results": {"notes": ["In the calculated order, spins are opposed in 2/3 of the Mn–Mn pairs at 2.35 Å and in 2/3 of the Fe–Mn pairs at 2.41 Å. The real crystal's pattern can be another.", "It isn't an altermagnet, since a translation takes one spin's atoms to the other's, which makes the two spins' bands the same at every k-point. Of the orders that were searched, the best altermagnet lies 19 meV per Mn or Fe atom higher. That compares the best order of each sort on the structure and k-points of the search's rougher runs, and so leaves out what each gains by relaxing.", "The remaining notes are on the crystal's structure and ground state.", "The magnetic order is undecided, since the lowest states are too close to rank with confidence.", "In its magnetic order, a distortion strains the crystal by up to 0.9% and shifts atoms by up to 0.09 Å, which is averaged out in the structure that is given."]}}